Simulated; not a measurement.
{"material": "amorphous AlLaO₃ on Ge", "family": "amorphous insulators on silicon, germanium and other cubic channels", "design": {"channel": "Ge", "host": "Al", "guest": "La", "share": 0.5, "nitrogen": 0}, "what": "one periodic stack of amorphous AlLaO₃ and Ge(001), with two interfaces", "formula": "Al26La26Ge88O94", "method": "A stack is periodic, with two abrupt interfaces on Ge(001), and has no native oxide, interlayer, hydrogen or fixed charge. The insulator has just enough extra anions to take the electrons of the faces' cut bonds. The insulator was melted and quenched between the faces by the learned potential PET-MAD, with every mass set to 25 u, under restraints that keep the channel whole, its back bonds free of anions, the anions apart and the film unpolarised. Then r²SCAN relaxed it for up to about eight steps at one k-point, with the channel's inner planes held, and lined up the two sides by the potentials at their atoms. The insulator's edges are medians over 6 cells of the glass alone, which PET-MAD quenched and r²SCAN relaxed. They are from PBE0 with 1/ε∞ of exact exchange, in one snapshot of PET-MAD's zero-point and 300 K vibrations. The channel's edges are HSE06's at r²SCAN's lattice, with the valence edge raised as spin–orbit coupling raises r²SCAN's. The code is our DFT code, but for the channel's lattice and spin–orbit shift and the glass's ε∞, which are VASP's.", "check_against_measurements": {"summary": "This method failed its check, against internal photoemission from one group on 12 channels and photoemission from seven groups on silicon. Between channels, a change in the insulator's conduction edge over the channel's valence edge was 0.68 eV off (root mean square), where 0.5 was allowed and predicting no change gives 0.70. A change of insulator was 0.69 eV off for electrons, against 0.64, and 0.87 for holes, against 0.92. Without silica, both were about twice as far off as predicting no change. Against internal photoemission, the conduction edges of insulators other than silica lay 0.5 eV too low on silicon, on average, and 0.5 eV too high on germanium. Barriers for holes were 0.7 eV too high on average, and Al₂O₃'s and HfO₂'s on silicon 0.9 to 2.3 eV too high. Nine of the alloy channels weren't compared, SiGe among them. The channel's gap, which the barrier for electrons subtracts, is unchecked, as are the density, the permittivity and the bonds.", "properties": {}}, "caveats": ["The potential feels no long-range field, and it sets where the ions near the interface end up, and so the interface's dipole. Melting eight pairs again in r²SCAN moved their mean barriers by up to 0.7 eV, and the standard errors leave that out.", "A stack has a gap if r²SCAN gives it over 0.3 eV at its one k-point. The others are averaged in, and the mean is unsound if they are the majority.", "By our own rule, a cell is partly crystallised if its cations' strongest Bragg peak is over half a perfect crystal's. Glassy ones have 0.15 to 0.4 of it, and some lie between.", "The hybrid's gaps of these glasses can miss those of real films by about 2 eV either way. Silica's is 9.9 eV against a measured 8.9 (Afanas'ev and Stesmans, 2000)."], "against_photoemission": "This very pair wasn't compared. In the check's Al₂O₃ on Ge, the insulator's conduction edge over the channel's valence edge is 0.58 eV above one group's measured value, and the barrier for holes is 0.48 eV above what follows from that group's gap of the insulator. In the check's Hf₂La₂O₇ on Ge, the insulator's conduction edge over the channel's valence edge is 0.71 eV above one group's measured value, and the barrier for holes is 0.65 eV below what follows from that group's gap of the insulator. This design may miss by another amount.", "this_stack": {"electron_barrier_ev": 3.038, "hole_barrier_ev": 2.492, "r2scan_gap_at_one_k_point_ev": 0.928}, "mean_of_all_stacks": {"electron_barrier_ev": 3.098, "hole_barrier_ev": 2.426, "percent_with_a_gap": 100.0}, "partly_crystallised": false, "strongest_bragg_peak_of_the_cations": 0.26, "mean_atom_of_the_channel_faces": {"bonds_to_insulator_anions": 2.062, "bonds_to_insulator_cations": 0.062, "bonds_along_the_face": 0.0, "share_with_under_four_bonds": 0.0}, "largest_force_left_ev_angstrom": 0.054, "quench_ps": 14.1, "structure_from_learned_potential": {"lattice_angstrom": [[11.361, 0.0, 0.0], [0.0, 11.361, 0.0], [0.0, 0.0, 32.111]], "sites_fractional": [["Ge", 0.9705, 0.9658, 0.4479], ["Ge", 0.2754, 0.2735, 0.4325], ["Ge", 0.036, 0.5078, 0.4458], ["Ge", 0.2402, 0.7326, 0.4431], ["Ge", 0.5227, 0.0242, 0.4447], ["Ge", 0.7439, 0.2239, 0.4427], ["Ge", 0.4987, 0.4662, 0.4421], ["Ge", 0.7523, 0.7611, 0.4363], ["Ge", 0.13, 0.3823, 0.3933], ["Ge", 0.3835, 0.1213, 0.3963], ["Ge", 0.1233, 0.8715, 0.4006], ["Ge", 0.3876, 0.6215, 0.4017], ["Ge", 0.6333, 0.3623, 0.3969], ["Ge", 0.8805, 0.1147, 0.3996], ["Ge", 0.6221, 0.8836, 0.3964], ["Ge", 0.8782, 0.6137, 0.4027], ["Ge", 0.0003, 0.2486, 0.3551], ["Ge", 0.2485, 0.9978, 0.3552], ["Ge", 0.9969, 0.7449, 0.3559], ["Ge", 0.2582, 0.5082, 0.3531], ["Ge", 0.5024, 0.2488, 0.3524], ["Ge", 0.7522, 0.0016, 0.3531], ["Ge", 0.4994, 0.7517, 0.355], ["Ge", 0.7531, 0.4973, 0.3554], ["Ge", 0.125, 0.125, 0.3096], ["Ge", 0.375, 0.375, 0.3096], ["Ge", 0.125, 0.625, 0.3096], ["Ge", 0.375, 0.875, 0.3096], ["Ge", 0.625, 0.125, 0.3096], ["Ge", 0.875, 0.375, 0.3096], ["Ge", 0.625, 0.625, 0.3096], ["Ge", 0.875, 0.875, 0.3096], ["Ge", 0.0, 0.0, 0.2653], ["Ge", 0.25, 0.25, 0.2653], ["Ge", 0.0, 0.5, 0.2653], ["Ge", 0.25, 0.75, 0.2653], ["Ge", 0.5, 0.0, 0.2653], ["Ge", 0.75, 0.25, 0.2653], ["Ge", 0.5, 0.5, 0.2653], ["Ge", 0.75, 0.75, 0.2653], ["Ge", 0.125, 0.375, 0.2211], ["Ge", 0.375, 0.125, 0.2211], ["Ge", 0.125, 0.875, 0.2211], ["Ge", 0.375, 0.625, 0.2211], ["Ge", 0.625, 0.375, 0.2211], ["Ge", 0.875, 0.125, 0.2211], ["Ge", 0.625, 0.875, 0.2211], ["Ge", 0.875, 0.625, 0.2211], ["Ge", 0.0, 0.25, 0.1769], ["Ge", 0.25, 0.0, 0.1769], ["Ge", 0.0, 0.75, 0.1769], ["Ge", 0.25, 0.5, 0.1769], ["Ge", 0.5, 0.25, 0.1769], ["Ge", 0.75, 0.0, 0.1769], ["Ge", 0.5, 0.75, 0.1769], ["Ge", 0.75, 0.5, 0.1769], ["Ge", 0.125, 0.125, 0.1327], ["Ge", 0.375, 0.375, 0.1327], ["Ge", 0.125, 0.625, 0.1327], ["Ge", 0.375, 0.875, 0.1327], ["Ge", 0.625, 0.125, 0.1327], ["Ge", 0.875, 0.375, 0.1327], ["Ge", 0.625, 0.625, 0.1327], ["Ge", 0.875, 0.875, 0.1327], ["Ge", 0.9988, 0.9981, 0.0893], ["Ge", 0.2475, 0.2563, 0.0872], ["Ge", 0.9965, 0.5031, 0.0881], ["Ge", 0.2577, 0.7458, 0.0881], ["Ge", 0.5001, 0.0028, 0.089], ["Ge", 0.7439, 0.257, 0.0874], ["Ge", 0.4994, 0.4991, 0.0859], ["Ge", 0.7461, 0.7543, 0.0849], ["Ge", 0.1125, 0.376, 0.0427], ["Ge", 0.3826, 0.1332, 0.0457], ["Ge", 0.1311, 0.875, 0.0475], ["Ge", 0.3781, 0.622, 0.0397], ["Ge", 0.6203, 0.3785, 0.038], ["Ge", 0.8707, 0.1259, 0.0482], ["Ge", 0.6191, 0.8878, 0.0409], ["Ge", 0.8752, 0.6249, 0.0412], ["Ge", 0.9881, 0.2371, 0.9998], ["Ge", 0.2308, 0.0314, 0.0076], ["Ge", 0.0347, 0.7308, 0.0027], ["Ge", 0.2303, 0.5063, 0.9985], ["Ge", 0.5197, 0.2243, 0.9933], ["Ge", 0.7406, 0.0305, 0.9991], ["Ge", 0.4931, 0.7634, 0.9956], ["Ge", 0.7705, 0.4829, 0.9946], ["O", 0.3866, 0.9545, 0.8067], ["Al", 0.9001, 0.9643, 0.5482], ["La", 0.9556, 0.7907, 0.8303], ["La", 0.4611, 0.8147, 0.5512], ["O", 0.1203, 0.1453, 0.8167], ["O", 0.5295, 0.2233, 0.6985], ["O", 0.4379, 0.1956, 0.7965], ["Al", 0.7732, 0.6094, 0.7493], ["Al", 0.8949, 0.2414, 0.5344], ["O", 0.1825, 0.3541, 0.874], ["O", 0.0917, 0.8208, 0.7701], ["O", 0.2349, 0.0472, 0.7218], ["O", 0.6284, 0.1301, 0.4664], ["O", 0.6883, 0.184, 0.619], ["Al", 0.9216, 0.0605, 0.9127], ["La", 0.8166, 0.3525, 0.8284], ["Al", 0.7688, 0.7052, 0.5273], ["O", 0.282, 0.0091, 0.9569], ["O", 0.1264, 0.6165, 0.9788], ["Al", 0.5533, 0.5313, 0.5368], ["La", 0.3445, 0.2217, 0.7312], ["O", 0.866, 0.8553, 0.4556], ["La", 0.361, 0.5179, 0.8874], ["O", 0.5065, 0.0477, 0.5809], ["O", 0.0221, 0.7326, 0.6309], ["O", 0.3475, 0.5458, 0.7143], ["La", 0.6025, 0.6822, 0.8239], ["O", 0.8259, 0.2687, 0.4853], ["La", 0.0452, 0.7371, 0.707], ["Al", 0.4243, 0.3573, 0.8071], ["O", 0.1558, 0.8916, 0.8508], ["La", 0.1548, 0.8819, 0.6144], ["La", 0.7583, 0.8756, 0.7313], ["Al", 0.0234, 0.514, 0.7879], ["O", 0.2983, 0.0999, 0.8704], ["La", 0.8089, 0.7824, 0.9327], ["Al", 0.4715, 0.8833, 0.7685], ["O", 0.7624, 0.5508, 0.945], ["O", 0.7279, 0.9094, 0.6545], ["O", 0.1417, 0.6192, 0.4621], ["O", 0.5508, 0.5825, 0.9043], ["O", 0.8824, 0.6036, 0.5258], ["O", 0.8579, 0.5425, 0.6163], ["O", 0.1965, 0.3336, 0.6949], ["Al", 0.1544, 0.3001, 0.823], ["O", 0.9605, 0.9313, 0.7003], ["O", 0.9012, 0.3914, 0.8916], ["La", 0.2091, 0.8391, 0.9221], ["O", 0.0083, 0.9806, 0.5024], ["O", 0.0523, 0.5018, 0.5801], ["O", 0.826, 0.3573, 0.5624], ["La", 0.2303, 0.0038, 0.4967], ["O", 0.342, 0.235, 0.5974], ["La", 0.2306, 0.2156, 0.9278], ["Al", 0.2059, 0.4835, 0.7069], ["O", 0.0778, 0.0624, 0.9022], ["Al", 0.4609, 0.5566, 0.7558], ["O", 0.0986, 0.5213, 0.6641], ["La", 0.2671, 0.7412, 0.8164], ["La", 0.0445, 0.5339, 0.8985], ["O", 0.2686, 0.0023, 0.563], ["O", 0.6739, 0.3359, 0.9094], ["Al", 0.1423, 0.3157, 0.5132], ["O", 0.1024, 0.5377, 0.7426], ["O", 0.954, 0.1984, 0.9469], ["O", 0.2674, 0.7947, 0.4929], ["Al", 0.3624, 0.0834, 0.596], ["O", 0.2625, 0.4363, 0.9511], ["O", 0.4252, 0.7374, 0.8663], ["O", 0.0172, 0.8066, 0.9552], ["O", 0.4158, 0.5286, 0.8103], ["O", 0.2804, 0.7448, 0.5856], ["O", 0.0232, 0.3678, 0.8049], ["La", 0.7051, 0.9998, 0.8478], ["O", 0.0671, 0.6119, 0.8252], ["O", 0.9362, 0.1847, 0.7335], ["O", 0.6804, 0.7293, 0.4825], ["O", 0.1346, 0.1541, 0.9952], ["O", 0.4557, 0.2509, 0.9432], ["O", 0.8259, 0.1036, 0.5463], ["Al", 0.8001, 0.1346, 0.7527], ["O", 0.7322, 0.0749, 0.7093], ["O", 0.5284, 0.3931, 0.5657], ["O", 0.8733, 0.5014, 0.7682], ["O", 0.801, 0.727, 0.786], ["Al", 0.3152, 0.9438, 0.6935], ["O", 0.8264, 0.9899, 0.9555], ["O", 0.8459, 0.3522, 0.9787], ["O", 0.2588, 0.3846, 0.5391], ["La", 0.3999, 0.6437, 0.6456], ["O", 0.6459, 0.8159, 0.8836], ["La", 0.2187, 0.5974, 0.5406], ["O", 0.8062, 0.8404, 0.5513], ["O", 0.6161, 0.8898, 0.7875], ["Al", 0.1584, 0.0455, 0.8563], ["O", 0.637, 0.1302, 0.9755], ["Al", 0.5419, 0.253, 0.8958], ["Al", 0.4164, 0.0876, 0.8346], ["Al", 0.8325, 0.2864, 0.9239], ["Al", 0.009, 0.5835, 0.6253], ["O", 0.5203, 0.7914, 0.6158], ["Al", 0.3757, 0.3754, 0.5767], ["La", 0.9472, 0.3682, 0.7091], ["O", 0.6184, 0.5953, 0.7534], ["O", 0.9081, 0.676, 0.8854], ["La", 0.5712, 0.0463, 0.6593], ["O", 0.202, 0.2111, 0.4771], ["O", 0.4641, 0.347, 0.8618], ["O", 0.5027, 0.3913, 0.7573], ["O", 0.4572, 0.9338, 0.7162], ["O", 0.3789, 0.3705, 0.4561], ["O", 0.6559, 0.6347, 0.5577], ["O", 0.0465, 0.242, 0.5461], ["Al", 0.5246, 0.7425, 0.9113], ["O", 0.7118, 0.5118, 0.8484], ["O", 0.6142, 0.741, 0.9619], ["La", 0.0625, 0.0264, 0.7572], ["O", 0.8794, 0.9314, 0.8802], ["La", 0.8765, 0.0735, 0.65], ["O", 0.4216, 0.6113, 0.5357], ["O", 0.4313, 0.7299, 0.7695], ["O", 0.3141, 0.4805, 0.6105], ["O", 0.4436, 0.982, 0.489], ["O", 0.8205, 0.1624, 0.8864], ["O", 0.8247, 0.6794, 0.703], ["La", 0.7196, 0.7217, 0.6278], ["La", 0.1409, 0.3296, 0.6193], ["O", 0.9652, 0.2696, 0.6466], ["O", 0.2098, 0.6575, 0.8883], ["O", 0.735, 0.3731, 0.7014], ["O", 0.3397, 0.0191, 0.6451], ["O", 0.8407, 0.0149, 0.7855], ["O", 0.5438, 0.1162, 0.8687], ["O", 0.2709, 0.3432, 0.7903], ["La", 0.6318, 0.1791, 0.5515], ["Al", 0.6797, 0.4956, 0.9018], ["La", 0.6928, 0.3981, 0.6317], ["O", 0.583, 0.4813, 0.4864], ["Al", 0.6196, 0.3091, 0.7325], ["O", 0.588, 0.5652, 0.6456], ["O", 0.404, 0.7781, 0.9492], ["O", 0.0506, 0.4256, 0.4918], ["Al", 0.8987, 0.4945, 0.5625], ["O", 0.71, 0.2448, 0.7737], ["O", 0.9828, 0.9798, 0.5942], ["O", 0.2377, 0.8155, 0.6797]]}, "structure_after_r2scan": {"lattice_angstrom": [[11.361, 0.0, 0.0], [0.0, 11.361, 0.0], [0.0, 0.0, 32.111]], "sites_fractional": [["Ge", 0.9678, 0.964, 0.447], ["Ge", 0.2746, 0.2737, 0.432], ["Ge", 0.0359, 0.5084, 0.4442], ["Ge", 0.2375, 0.7336, 0.4418], ["Ge", 0.5213, 0.0254, 0.4445], ["Ge", 0.7411, 0.2246, 0.4418], ["Ge", 0.495, 0.4662, 0.4419], ["Ge", 0.7508, 0.7607, 0.4362], ["Ge", 0.1294, 0.3814, 0.3927], ["Ge", 0.3837, 0.1229, 0.396], ["Ge", 0.1222, 0.8726, 0.3999], ["Ge", 0.3859, 0.6225, 0.4021], ["Ge", 0.6312, 0.3647, 0.3972], ["Ge", 0.8773, 0.1145, 0.3996], ["Ge", 0.6213, 0.8828, 0.3965], ["Ge", 0.8756, 0.6134, 0.4031], ["Ge", 0.999, 0.2472, 0.3544], ["Ge", 0.2489, 0.9984, 0.3547], ["Ge", 0.9959, 0.7442, 0.3556], ["Ge", 0.2582, 0.5079, 0.3528], ["Ge", 0.503, 0.2497, 0.3519], ["Ge", 0.7512, 0.0004, 0.3527], ["Ge", 0.4985, 0.751, 0.3545], ["Ge", 0.7524, 0.4972, 0.3547], ["Ge", 0.125, 0.125, 0.3096], ["Ge", 0.375, 0.375, 0.3096], ["Ge", 0.125, 0.625, 0.3096], ["Ge", 0.375, 0.875, 0.3096], ["Ge", 0.625, 0.125, 0.3096], ["Ge", 0.875, 0.375, 0.3096], ["Ge", 0.625, 0.625, 0.3096], ["Ge", 0.875, 0.875, 0.3096], ["Ge", 0.0, 0.0, 0.2653], ["Ge", 0.25, 0.25, 0.2653], ["Ge", 0.0, 0.5, 0.2653], ["Ge", 0.25, 0.75, 0.2653], ["Ge", 0.5, 0.0, 0.2653], ["Ge", 0.75, 0.25, 0.2653], ["Ge", 0.5, 0.5, 0.2653], ["Ge", 0.75, 0.75, 0.2653], ["Ge", 0.125, 0.375, 0.2211], ["Ge", 0.375, 0.125, 0.2211], ["Ge", 0.125, 0.875, 0.2211], ["Ge", 0.375, 0.625, 0.2211], ["Ge", 0.625, 0.375, 0.2211], ["Ge", 0.875, 0.125, 0.2211], ["Ge", 0.625, 0.875, 0.2211], ["Ge", 0.875, 0.625, 0.2211], ["Ge", 0.0, 0.25, 0.1769], ["Ge", 0.25, 0.0, 0.1769], ["Ge", 0.0, 0.75, 0.1769], ["Ge", 0.25, 0.5, 0.1769], ["Ge", 0.5, 0.25, 0.1769], ["Ge", 0.75, 0.0, 0.1769], ["Ge", 0.5, 0.75, 0.1769], ["Ge", 0.75, 0.5, 0.1769], ["Ge", 0.125, 0.125, 0.1327], ["Ge", 0.375, 0.375, 0.1327], ["Ge", 0.125, 0.625, 0.1327], ["Ge", 0.375, 0.875, 0.1327], ["Ge", 0.625, 0.125, 0.1327], ["Ge", 0.875, 0.375, 0.1327], ["Ge", 0.625, 0.625, 0.1327], ["Ge", 0.875, 0.875, 0.1327], ["Ge", 0.9977, 0.9988, 0.0902], ["Ge", 0.2447, 0.2578, 0.0876], ["Ge", 0.9954, 0.5033, 0.0886], ["Ge", 0.2567, 0.7462, 0.0888], ["Ge", 0.4983, 0.0043, 0.0895], ["Ge", 0.742, 0.2576, 0.0881], ["Ge", 0.4984, 0.4993, 0.0866], ["Ge", 0.7438, 0.7542, 0.0858], ["Ge", 0.1072, 0.3738, 0.0428], ["Ge", 0.3765, 0.1321, 0.0462], ["Ge", 0.1288, 0.8749, 0.0488], ["Ge", 0.3738, 0.6192, 0.0406], ["Ge", 0.6171, 0.3774, 0.0385], ["Ge", 0.8669, 0.124, 0.0496], ["Ge", 0.6153, 0.8858, 0.0418], ["Ge", 0.8714, 0.6241, 0.0423], ["Ge", 0.9808, 0.2337, 0.0006], ["Ge", 0.2249, 0.0298, 0.0082], ["Ge", 0.0295, 0.7321, 0.0053], ["Ge", 0.223, 0.5061, 0.9995], ["Ge", 0.5144, 0.2228, 0.9947], ["Ge", 0.7364, 0.028, 0.0008], ["Ge", 0.4893, 0.7597, 0.9971], ["Ge", 0.7692, 0.4795, 0.9963], ["O", 0.3776, 0.9467, 0.808], ["Al", 0.8948, 0.9633, 0.5469], ["La", 0.9467, 0.7815, 0.8311], ["La", 0.4491, 0.8113, 0.5507], ["O", 0.1114, 0.1364, 0.8177], ["O", 0.5201, 0.2174, 0.6988], ["O", 0.428, 0.1891, 0.7972], ["Al", 0.7637, 0.6027, 0.7498], ["Al", 0.8882, 0.2391, 0.5329], ["O", 0.1724, 0.3437, 0.8747], ["O", 0.0792, 0.8135, 0.7713], ["O", 0.2242, 0.0418, 0.7219], ["O", 0.6263, 0.1318, 0.4658], ["O", 0.6827, 0.1767, 0.619], ["Al", 0.9134, 0.0545, 0.9132], ["La", 0.8051, 0.3499, 0.8281], ["Al", 0.7633, 0.7028, 0.5267], ["O", 0.2743, 0.0019, 0.9582], ["O", 0.1249, 0.6223, 0.9813], ["Al", 0.5484, 0.5265, 0.5368], ["La", 0.335, 0.2155, 0.731], ["O", 0.8638, 0.8543, 0.4557], ["La", 0.357, 0.5129, 0.8879], ["O", 0.4987, 0.042, 0.5814], ["O", 0.0104, 0.7287, 0.6309], ["O", 0.338, 0.5403, 0.7144], ["La", 0.5922, 0.6768, 0.8238], ["O", 0.8273, 0.2712, 0.483], ["La", 0.0361, 0.7312, 0.707], ["Al", 0.4137, 0.3496, 0.8075], ["O", 0.1476, 0.8836, 0.853], ["La", 0.1448, 0.8749, 0.6136], ["La", 0.7491, 0.8692, 0.7315], ["Al", 0.0148, 0.5053, 0.7877], ["O", 0.2906, 0.0927, 0.8714], ["La", 0.8033, 0.7779, 0.9334], ["Al", 0.4609, 0.8776, 0.7688], ["O", 0.7569, 0.5452, 0.9468], ["O", 0.7169, 0.9027, 0.6555], ["O", 0.1375, 0.6221, 0.4606], ["O", 0.5424, 0.573, 0.9096], ["O", 0.8761, 0.6005, 0.525], ["O", 0.8506, 0.5373, 0.6158], ["O", 0.1871, 0.3282, 0.6942], ["Al", 0.1444, 0.2911, 0.8233], ["O", 0.9507, 0.9246, 0.701], ["O", 0.8893, 0.3856, 0.8925], ["La", 0.1993, 0.8296, 0.9238], ["O", 0.0056, 0.9799, 0.5015], ["O", 0.0448, 0.4994, 0.5794], ["O", 0.8186, 0.3537, 0.5614], ["La", 0.2268, 0.0035, 0.4962], ["O", 0.3322, 0.2282, 0.5964], ["La", 0.2239, 0.2099, 0.9275], ["Al", 0.1967, 0.4781, 0.7061], ["O", 0.0697, 0.0579, 0.9032], ["Al", 0.4511, 0.5489, 0.7561], ["O", 0.0908, 0.518, 0.6636], ["La", 0.2576, 0.7342, 0.8171], ["La", 0.0404, 0.5216, 0.8972], ["O", 0.2649, 0.9929, 0.5622], ["O", 0.6645, 0.3293, 0.9124], ["Al", 0.1363, 0.3131, 0.5119], ["O", 0.0921, 0.5281, 0.7422], ["O", 0.9446, 0.1919, 0.9483], ["O", 0.2669, 0.7944, 0.4914], ["Al", 0.354, 0.0769, 0.5958], ["O", 0.2498, 0.4348, 0.952], ["O", 0.4189, 0.7259, 0.8686], ["O", 0.0077, 0.8105, 0.9592], ["O", 0.4065, 0.5214, 0.811], ["O", 0.2677, 0.7367, 0.5842], ["O", 0.0129, 0.3607, 0.8064], ["La", 0.697, 0.9922, 0.8477], ["O", 0.0582, 0.6022, 0.8255], ["O", 0.927, 0.1786, 0.7338], ["O", 0.6765, 0.7291, 0.4818], ["O", 0.1289, 0.1529, 0.9966], ["O", 0.4492, 0.2446, 0.9446], ["O", 0.8187, 0.1009, 0.5432], ["Al", 0.7905, 0.1295, 0.7528], ["O", 0.7224, 0.0696, 0.7096], ["O", 0.5223, 0.387, 0.5652], ["O", 0.8638, 0.4949, 0.7692], ["O", 0.7908, 0.7192, 0.7873], ["Al", 0.3047, 0.939, 0.6931], ["O", 0.8184, 0.9857, 0.957], ["O", 0.8439, 0.3481, 0.9807], ["O", 0.2532, 0.3792, 0.5384], ["La", 0.3922, 0.635, 0.6444], ["O", 0.6391, 0.8069, 0.8847], ["La", 0.2127, 0.5902, 0.5386], ["O", 0.8029, 0.8379, 0.5504], ["O", 0.6057, 0.8826, 0.788], ["Al", 0.1504, 0.0377, 0.8574], ["O", 0.6338, 0.1307, 0.979], ["Al", 0.5342, 0.2462, 0.8964], ["Al", 0.4078, 0.0808, 0.835], ["Al", 0.8236, 0.2794, 0.9244], ["Al", 0.0012, 0.5796, 0.6246], ["O", 0.5096, 0.7857, 0.6152], ["Al", 0.3693, 0.3684, 0.5762], ["La", 0.9392, 0.3622, 0.7087], ["O", 0.6089, 0.5879, 0.7541], ["O", 0.9116, 0.6724, 0.8892], ["La", 0.5621, 0.0401, 0.6593], ["O", 0.1978, 0.21, 0.4758], ["O", 0.4554, 0.3391, 0.8625], ["O", 0.4928, 0.3846, 0.7578], ["O", 0.4456, 0.9281, 0.7167], ["O", 0.3749, 0.3716, 0.4566], ["O", 0.6509, 0.6306, 0.557], ["O", 0.0396, 0.2405, 0.5445], ["Al", 0.5189, 0.7341, 0.913], ["O", 0.7015, 0.508, 0.851], ["O", 0.6103, 0.7364, 0.964], ["La", 0.0521, 0.0191, 0.7575], ["O", 0.871, 0.9256, 0.8813], ["La", 0.8686, 0.0683, 0.6507], ["O", 0.416, 0.605, 0.5356], ["O", 0.4209, 0.7238, 0.7705], ["O", 0.3077, 0.4719, 0.6105], ["O", 0.4429, 0.9843, 0.489], ["O", 0.8106, 0.1555, 0.8877], ["O", 0.8159, 0.6734, 0.704], ["La", 0.7107, 0.717, 0.6271], ["La", 0.1329, 0.3262, 0.6184], ["O", 0.9569, 0.265, 0.6464], ["O", 0.2029, 0.6509, 0.8893], ["O", 0.7253, 0.3678, 0.7017], ["O", 0.3295, 0.0147, 0.6451], ["O", 0.8293, 0.0101, 0.7861], ["O", 0.5357, 0.1091, 0.8694], ["O", 0.2601, 0.3366, 0.791], ["La", 0.6233, 0.1721, 0.5515], ["Al", 0.6719, 0.4886, 0.9042], ["La", 0.687, 0.3915, 0.6317], ["O", 0.5802, 0.4788, 0.4861], ["Al", 0.6101, 0.3033, 0.7326], ["O", 0.5808, 0.5594, 0.6446], ["O", 0.3989, 0.7743, 0.9513], ["O", 0.0518, 0.428, 0.4905], ["Al", 0.8905, 0.4912, 0.5617], ["O", 0.7002, 0.2393, 0.774], ["O", 0.9759, 0.9791, 0.5934], ["O", 0.2261, 0.8114, 0.6795]]}, "definitions": "The barrier for holes is the channel's valence edge less the insulator's, and that for electrons is the insulator's conduction edge less the channel's. By our own rule, the glass's valence edge passes over one filled level for every 20 anions, which in oxides usually puts it 0.2 to 0.7 eV under the highest, and with nitrogen can put it further. Its conduction edge passes over up to as many empty levels that are spread over fewer than ten atoms.", "run_times": ["r²SCAN and HSE06 on the channel's crystal in our DFT code (8 atoms): 44 s on 16 vCPUs (Intel Xeon).", "melt, quench and vibrations of the glass with PET-MAD, 6 runs (105 atoms): 854 to 948 s each on 4 vCPUs (Intel Xeon).", "r²SCAN relaxation of the glass in our DFT code, 6 runs (105 atoms): 147 to 746 s each on 16 vCPUs (AMD EPYC, Intel Xeon).", "levels of the glass in our DFT code, once with HSE06 and twice with dielectric-dependent PBE0, 6 runs (105 atoms): 318 to 396 s each on 16 vCPUs (AMD EPYC, Intel Xeon).", "melt and quench of the insulator on the channel with PET-MAD, 10 runs (234 atoms): 1,223 to 1,320 s each on 16 vCPUs (AMD EPYC).", "r²SCAN relaxation of the stack in our DFT code, 10 runs (234 atoms): 222 to 521 s each on 16 vCPUs (AMD EPYC, Intel Xeon)."]}